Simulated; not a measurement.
{"formula": "Ce2AsTe3", "space_group": "P-4m2", "property": "plasma frequency and Fermi velocity", "method": {"name": "r²SCAN+rVV10", "program": "The DFT code and BoltzTraP2 26.3.1", "known_error": "In our tests on 28 metals, its plasma frequencies missed the measured ones by 13% in the median and were mostly too high, most of all in the magnets Fe and FeSn, at 1.7 and 2.6 times the measured."}, "notes": ["BoltzTraP2 interpolated the bands from 704 irreducible k-points. The sums over the Fermi surface are at 300 K, without spin–orbit coupling, averaged over magnetic domains. The plasma frequency is Drude's, unscreened. All electrons are taken to have one mean free path λ, which isn't calculated. Correlations that make electrons heavier are left out.", "These are the figures of the magnetic order that is given, and can change much with that order.", "Where Ce's 4f states lie at the Fermi level, their correlation can make the real velocity and plasma frequency far lower.", "The remaining notes are on the crystal's structure and ground state.", "r²SCAN leaves the 4f electron of trivalent Ce at the Fermi level, which can make an insulator a metal. A partly filled 4f shell has several states in r²SCAN, and a calculation can end in one that is up to 0.1 eV per atom above the lowest.", "r²SCAN+rVV10 can give a metal moments that are too large, or that the real one lacks, and can choose the wrong order."], "caution": "The crystal's structure or ground state is in some doubt; see the notes after the results.", "values": {"plasma_frequency_eV": 3.22, "rms_fermi_velocity_1e5_m_per_s": 5.87, "resistivity_times_mean_free_path_1e-16_ohm_m2": 33.4, "lowest_plasma_frequency_eV": 0.38, "highest_plasma_frequency_eV": 3.94, "resistivity_times_mean_free_path_along_best_axis_1e-16_ohm_m2": 22.6, "resistivity_times_mean_free_path_along_worst_axis_1e-16_ohm_m2": 815}, "structure": {"cell": {"a": 4.336, "c": 9.194}, "sites": [["Ce", "2g", 0, 0.5, 0.2658], ["As", "1a", 0, 0, 0], ["Te", "1b", 0.5, 0.5, 0], ["Te", "2g", 0, 0.5, 0.6297]], "relaxed_in": "r²SCAN+rVV10", "starting_structure": "a calculated one from the Alexandria database"}, "ground_state": {"method": "r²SCAN+rVV10", "program": "dft", "energy_above_hull_meV_per_atom": 2, "magnetic_order": "antiferromagnetic", "kind_of_order_is_decided_in_this_method": false}, "notes_on_the_results": {"notes": ["The plasma frequency is 3.94 eV in the ab plane and 0.38 along c, with a root mean square of 3.22. On their own k-mesh, these sums have 0.33 states per eV and atom at the Fermi level.", "The resistivity times λ is 22.6 × 10⁻¹⁶ Ω m² in the ab plane and 815 along c, with a harmonic mean of 33.4.", "The remaining notes are on the crystal's structure and ground state.", "The magnetic order is undecided, since the states that were compared may fill their orbitals differently.", "In its magnetic order, a distortion strains the crystal by up to 0.3%, which is averaged out in the structure that is given."]}, "run_times": {"this_property": ["r²SCAN+rVV10 single point with band energies, 7 runs (12 atoms, 280 k-points, spin-polarised): from 70 s (bands at 50 k-points) to 10 min (bands at 320 k-points) on 16 vCPUs, summing to 40 min.", "BoltzTraP2, band interpolation and Boltzmann transport, 4 runs (12 atoms, 14 bands): from 8 s (50 irreducible k-points) to 14 s (704 irreducible k-points) on 4 vCPUs, summing to 42 s.", "Together these used 11 vCPU-hours."]}}